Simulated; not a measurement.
{"material": "amorphous Ta₅₁Al₂₆Ge₂₃ oxide", "family": "optical oxide films and glasses", "design": {"base": "Ta", "second": "Al", "second_percent": 26, "third": "Ge", "third_percent": 23, "fourth": null, "fourth_percent": 0}, "nominal_atomic_percent": {"Al": 8.32, "Ge": 7.36, "O": 68.0, "Ta": 16.32}, "method": "One cell of this glass, which learned potentials quenched from the melt and DFT then relaxed. One cell's values scatter about the glass's. Springs kept the hot anions from pairing. So fast a quench leaves more disorder than a real glass has, and the composition may really crystallise or unmix. VASP then calculated the cells in r²SCAN+rVV10 at one k-point, without spin. A cell counts as relaxed if no force is over 0.15 eV/Å. A learned potential proposes how the ions follow a strain or a field, and directions in which it slides are pinned. That can leave one cell's modulus a fifth too high. The moduli are Voigt's averages, an upper bound. Neighbours are counted within 1.32 times the cation's usual distance to its three nearest anions, and their means are over the cations. The mean bond length averages each kind of bond's median. The formation energy is from the elements' crystals and molecules, whose runs had their own cutoff and k-meshes, with no correction. The electrons' responses are plain r²SCAN's. The spectrum is of independent electrons on a finer mesh, with the empty bands raised by HSE06's shift. Tauc's line is fitted where α is 30,000 to 200,000 per cm, and no gap is given where it ends well below the cells' lowest transitions. The index is at 633 nm, from ε∞ in a finite field, with that spectrum's dispersion.", "check_against_measurements": {"summary": "Against measurements on dense films and bulk glasses of oxides and oxynitrides, this method's mean error, and its root-mean-square error in a change, were: density 1% low and 5% (45 cases); Young's modulus 18% low and 21% (29 cases); index 1% high and 3% (34 cases); dielectric constant κ 3% low and 37% (76 cases); Tauc gap 13% low and 23% (31 cases, and 1 with no value). Over amorphous materials of all sorts, they were 1% high and 2% for 50 bond lengths, and 1% high and 13% for 53 coordination numbers. No formation energy or thermal conductivity was compared.", "properties": {"density": {"bar": "met", "least_change_taken_as_resolved": "12%"}, "Young's modulus": {"bar": "missed, with an error in a change of 21% (23% among films), against a bar of 11% and 64% for predicting no change", "least_change_taken_as_resolved": "26%"}, "refractive index": {"bar": "missed, with an error in a change of 4.1% among films, against a bar of 3.5% and 19% for predicting no change", "least_change_taken_as_resolved": "7%"}, "dielectric constant κ": {"bar": "missed, with an error in a change of 37% (45% among films), against a bar of 15% and 90% for predicting no change", "least_change_taken_as_resolved": "57%"}, "Tauc gap": {"bar": "missed, with an error in a change of 23%, against a bar of 9% and 39% for predicting no change", "least_change_taken_as_resolved": "26%"}, "mean bond length": {"bar": "missed, with an error in a change of 2.7% among films, against a bar of 2% and 22% for predicting no change", "least_change_taken_as_resolved": "4%"}, "mean coordination number": {"bar": "missed, with an error in a change of 13% (15% among films), against a bar of 10% and 69% for predicting no change", "least_change_taken_as_resolved": "17%"}}}, "atoms_in_the_cell": {"Al": 8, "Ge": 8, "O": 68, "Ta": 16}, "density_g_per_cm3": 6.061, "youngs_modulus_gpa": 89.298, "mean_coordination": 5.0, "mean_bond_length_angstrom": 1.881, "formation_energy_ev_per_atom": -2.746, "static_dielectric_constant": 13.435, "refractive_index": 1.932, "tauc_gap_ev": 4.873, "bulk_modulus_gpa": 60.505, "shear_modulus_gpa": 35.605, "electronic_dielectric_constant": 3.613, "hse06_gap_between_levels_at_gamma_ev": 4.846, "failures": [], "structure_from_the_learned_potential": {"cubic_cell_side_angstrom": 11.07, "positions_angstrom": {"Al": [[8.618, 3.046, 3.217], [1.953, 0.209, 2.356], [4.172, 1.206, 9.431], [6.409, 6.52, 5.776], [2.269, 3.181, 3.442], [9.735, 1.493, 0.328], [2.855, 3.982, 8.733], [0.883, 7.186, 5.961]], "Ge": [[8.507, 6.519, 0.84], [2.782, 10.01, 8.123], [7.693, 0.675, 9.325], [0.093, 10.226, 5.197], [9.048, 1.096, 6.351], [4.257, 9.35, 3.022], [1.067, 8.387, 2.19], [5.96, 3.104, 8.252]], "O": [[5.948, 3.081, 0.976], [4.136, 2.321, 5.894], [2.455, 3.977, 10.52], [3.737, 5.344, 8.066], [7.022, 7.89, 4.899], [7.856, 5.544, 5.943], [9.845, 5.05, 7.833], [5.437, 9.06, 1.725], [6.122, 0.381, 0.997], [2.325, 2.118, 2.038], [10.232, 0.023, 10.328], [8.954, 1.402, 3.677], [5.875, 7.076, 7.388], [0.627, 10.976, 3.641], [1.539, 4.725, 3.756], [3.415, 6.647, 10.294], [3.232, 8.342, 7.733], [8.777, 0.604, 8.01], [3.949, 1.634, 0.062], [0.528, 5.166, 1.455], [8.256, 1.947, 10.405], [8.51, 7.523, 8.457], [0.765, 7.272, 3.453], [7.948, 8.154, 0.623], [6.315, 3.398, 6.606], [9.598, 9.807, 4.481], [9.419, 6.468, 2.323], [5.166, 5.488, 4.966], [9.181, 2.831, 6.239], [2.431, 0.047, 6.793], [10.728, 0.521, 6.226], [6.114, 1.391, 8.862], [3.031, 5.891, 1.984], [5.262, 10.007, 4.405], [4.193, 10.627, 8.902], [2.43, 6.453, 5.477], [1.023, 8.925, 5.735], [2.304, 1.477, 9.301], [5.639, 7.905, 9.677], [1.414, 9.776, 9.154], [3.858, 3.949, 3.735], [6.761, 4.085, 9.425], [4.255, 2.851, 8.634], [1.633, 0.078, 0.567], [6.862, 9.515, 6.952], [7.653, 0.423, 5.55], [7.311, 10.097, 9.874], [8.741, 3.125, 1.436], [10.823, 9.435, 1.629], [9.818, 4.133, 3.943], [5.384, 1.974, 3.511], [7.103, 5.458, 1.074], [1.473, 7.789, 0.609], [10.38, 8.237, 10.101], [10.704, 6.018, 5.29], [0.049, 2.484, 10.738], [9.094, 5.63, 10.53], [10.701, 1.165, 1.802], [3.814, 0.086, 2.53], [0.75, 5.867, 9.928], [7.667, 9.899, 3.008], [4.085, 7.684, 3.669], [7.151, 3.676, 3.968], [8.629, 11.058, 1.131], [1.843, 3.345, 7.435], [2.398, 9.416, 2.685], [0.322, 7.173, 7.626], [1.688, 2.144, 4.722]], "Ta": [[10.348, 6.586, 9.028], [0.293, 9.733, 10.652], [5.505, 3.428, 4.786], [7.412, 3.82, 0.194], [3.37, 5.964, 3.966], [2.047, 5.854, 0.332], [2.428, 1.921, 6.381], [4.237, 7.044, 8.635], [7.127, 9.753, 1.176], [9.682, 11.003, 2.8], [10.9, 5.546, 3.157], [7.012, 8.519, 8.507], [7.02, 9.747, 4.946], [1.784, 2.022, 10.994], [4.919, 1.513, 1.721], [9.442, 4.712, 6.072]]}}, "structure_relaxed_by_dft": {"cubic_cell_side_angstrom": 10.941, "positions_angstrom": {"Al": [[8.58, 2.984, 3.225], [1.719, 0.31, 2.239], [4.194, 1.123, 9.155], [6.329, 6.494, 5.667], [2.273, 3.202, 3.275], [9.651, 1.518, 0.455], [2.858, 3.918, 8.485], [0.977, 7.021, 6.079]], "Ge": [[8.341, 6.466, 1.017], [2.677, 9.851, 7.876], [7.701, 0.677, 9.241], [0.128, 10.071, 5.29], [8.956, 1.091, 6.257], [4.113, 9.364, 2.97], [1.035, 8.258, 2.147], [5.939, 3.1, 8.147]], "O": [[5.852, 3.127, 0.901], [4.015, 2.295, 5.771], [2.459, 3.907, 10.263], [3.84, 5.228, 7.879], [6.863, 7.866, 4.77], [7.782, 5.565, 5.844], [9.599, 4.939, 7.851], [5.362, 9.05, 1.733], [6.03, 0.469, 0.986], [2.353, 2.214, 1.814], [10.013, 0.022, 10.213], [9.041, 1.394, 3.775], [5.815, 7.051, 7.274], [0.623, 10.683, 3.687], [1.607, 4.706, 3.848], [3.246, 6.528, 10.076], [3.124, 8.174, 7.54], [8.739, 0.485, 7.897], [3.915, 1.521, 10.841], [0.549, 4.909, 1.557], [8.212, 1.998, 10.282], [8.396, 7.429, 8.369], [0.913, 7.184, 3.48], [7.797, 8.075, 0.678], [6.28, 3.354, 6.492], [9.457, 9.679, 4.606], [9.455, 6.549, 2.352], [5.125, 5.432, 4.877], [9.07, 2.815, 6.242], [2.364, 10.92, 6.504], [10.69, 0.608, 6.186], [6.113, 1.363, 8.72], [3.015, 5.767, 1.936], [5.086, 9.991, 4.394], [4.145, 10.423, 8.612], [2.514, 6.361, 5.538], [0.974, 8.753, 5.901], [2.283, 1.437, 8.937], [5.532, 7.802, 9.595], [1.3, 9.655, 8.922], [3.886, 3.895, 3.565], [6.711, 4.109, 9.32], [4.239, 2.79, 8.448], [1.619, 0.052, 0.405], [6.784, 9.468, 6.898], [7.482, 0.532, 5.493], [7.226, 10.001, 9.851], [8.724, 2.993, 1.455], [10.649, 9.306, 1.612], [9.739, 4.1, 3.955], [5.401, 1.891, 3.442], [7.051, 5.325, 1.387], [1.39, 7.6, 0.579], [10.178, 8.103, 10.048], [10.657, 5.941, 5.343], [0.058, 2.435, 10.608], [8.791, 5.498, 10.535], [10.781, 1.037, 1.862], [3.645, 0.219, 2.502], [0.521, 5.606, 10.012], [7.608, 9.864, 3.024], [3.962, 7.677, 3.608], [7.126, 3.63, 3.921], [8.56, 0.119, 1.228], [1.772, 3.39, 7.197], [2.334, 9.363, 2.468], [0.415, 6.938, 7.729], [1.651, 2.086, 4.472]], "Ta": [[10.14, 6.432, 9.015], [0.246, 9.623, 10.48], [5.46, 3.356, 4.691], [7.411, 3.836, 0.197], [3.357, 5.927, 3.947], [1.998, 5.693, 0.329], [2.286, 1.885, 6.193], [4.175, 6.951, 8.488], [7.026, 9.737, 1.161], [9.603, 10.787, 2.893], [10.841, 5.49, 3.203], [6.906, 8.439, 8.436], [6.847, 9.718, 4.913], [1.814, 1.964, 10.675], [4.784, 1.609, 1.65], [9.328, 4.675, 6.045]]}}, "run_times": ["melt and quench on the learned potential PET-MAD-S 1.6 (with VASP's single points, to correct its pressure), 6 runs (97 to 103 atoms): 4,322 to 6,816 s each on 4 vCPUs (Intel Xeon).", "r²SCAN+rVV10 relaxation in VASP, 6 runs (97 to 103 atoms): 423 to 4,990 s each on 16 vCPUs (AMD EPYC, Intel Xeon).", "r²SCAN response to a field in VASP, 4 runs (97 to 103 atoms): 1,376 to 2,833 s each on 16 vCPUs (AMD EPYC, Intel Xeon).", "r²SCAN+rVV10 force constants in VASP, 4 runs (97 to 103 atoms): 832 to 1,001 s each on 16 vCPUs (AMD EPYC, Intel Xeon).", "r²SCAN+rVV10 elastic constants in VASP, 6 runs (97 to 103 atoms): 1,670 to 2,721 s each on 16 vCPUs (AMD EPYC, Intel Xeon).", "HSE06 levels in VASP, 4 runs (97 to 103 atoms): 257 to 318 s each on 16 vCPUs (AMD EPYC).", "r²SCAN optical spectrum in VASP, 4 runs (97 to 103 atoms): 565 to 898 s each on 16 vCPUs (AMD EPYC, Intel Xeon)."]}